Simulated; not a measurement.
{"formula": "ZrPd8In2", "space_group": "C2/m", "property": "optical response and colour of a metal", "method": {"name": "r²SCAN", "program": "dft", "known_error": "In our tests on 21 metals, its reflectance near 633 nm missed the measured one by 4 percentage points in the median, but by 19 to 28 in copper, TiN and AuAl₂, and in an earlier test by 38 in VN."}, "notes": ["The spectrum is that of independent particles, without local fields or spin–orbit coupling. The free electrons' damping isn't calculated, but taken as 0.1 eV. The transitions between bands are smeared by 0.1 eV, and their lifetimes, which would smooth peaks and dips, are left out.", "A reflectance is a flat surface's at normal incidence, and the colour is that of its mirror reflection in daylight. They and ε are means over polarisations. The film is free-standing and has that mean ε, and the sunlight is AM1.5G. The sphere is far smaller than the wavelength, and a value for a range is a mean over photon energy.", "The lowest plasmon is taken as the first energy at which ε₁ rises through zero with an ε₂ under 2, or under 5 if that zero is sharp."], "structure": {"cell": {"a": 14.285, "b": 4.095, "c": 6.407, "beta": 107.53}, "sites": [["Zr", "2a", 0, 0, 0], ["Pd", "4i", 0.0941, 0, 0.4517], ["Pd", "4i", 0.1783, 0, 0.9155], ["Pd", "4i", 0.3617, 0, 0.817], ["Pd", "4i", 0.4606, 0, 0.2742], ["In", "4i", 0.2813, 0, 0.3463]], "relaxed_in": "r²SCAN", "starting_structure": "a calculated one from the Alexandria database"}, "values": {"unscreened_plasma_energy_of_free_electrons_eV": 3.64, "least_unscreened_plasma_energy_over_polarisations_eV": 3.43, "polarisation_of_plasmon_and_onset": "in the direction in which the crystal conducts best", "lowest_plasmon_eV": null, "interband_onset_eV": null, "reflectance_percent": {"450 nm": 57, "550 nm": 55, "633 nm": 56, "650 nm": 56}, "permittivity_at_633_nm": {"ε1": -1.2, "ε2": 22}, "interband_ε2": {"0.5 eV": 92, "0.75 eV": 60, "1 eV": 36, "1.25 eV": 28, "1.5 eV": 23, "2 eV": 21, "3 eV": 15, "5 eV": 6.4}, "plasmonic_quality_−ε1/ε2_at_633_nm": 0.06, "colour_CIELAB": {"L*": 79, "a*": 1, "b*": -1, "C*": 2}, "sunlight_absorbed_by_an_opaque_piece_percent": 39, "daylight_through_a_10_nm_film_percent": 21, "width_of_hyperbolic_range_eV": 0.0, "absorption_of_a_small_sphere_in_water_um2_per_um3": {"400 to 700 nm": 14, "700 to 1350 nm": 5.3}, "mean_interband_ε2_from_800_to_2500_nm": 43}, "ground_state": {"method": "r²SCAN", "program": "dft", "energy_above_hull_meV_per_atom": 86, "magnetic_order": "none"}, "notes_on_the_results": {"notes": ["The free electrons' plasma energy is 3.64 eV (3.8 along b, 3.7 at 54° from c and 3.4 at 36° from a). The plasmon is given for light polarised in the direction in which the crystal conducts best. That polarisation's ε₁ first rises through zero at 9.13 eV, but with an ε₂ of 2.4 that is too damped to count as a plasmon. With such a loss a zero counts only if its width is under a fifth of its energy, and this one's width is 5.88 eV. That polarisation has no plasmon up to 24 eV.", "For light polarised in the direction in which the crystal conducts best, the ε₂ of the transitions between bands is already over 1 at 0.3 eV, the lowest energy that is looked at, so no onset is given.", "At 633 nm, by axis, ε is −3.0 + 21i along b, −2.7 + 22i along a and 2.1 + 23i perpendicular to the ab plane. Depending on the polarisation, the reflectance runs from 53 to 58%, a contrast of 5 points.", "The absorption of a small sphere of it in water has no strong, clear peak between 0.5 and 5 eV, but rises to 79 μm² per μm³ by 5 eV. The sphere's plasmon needs ε₁ near −3.5 and a small ε₂.", "From 1.47 eV to 2.55 eV, ε₁ is negative for one polarisation and positive for another. But to count as hyperbolic it has to be larger in size than ε₂ in both, and no such range is 0.05 eV wide. Within that stretch it comes nearest at 2.00 eV, where ε is −2.9 + 20i along b and 2.2 + 23i nearly perpendicular to the ab plane."]}, "run_times": {"this_property": ["r²SCAN single point with independent-particle optics (11 atoms, 384 k-points, 192 bands, k·p interpolation between the k-points): 2.5 min on 16 vCPUs (Intel Xeon)."]}}